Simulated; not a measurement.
{"formula": "PuO(CO3)", "space_group": "P6_3/mmc", "property": "altermagnetism and spin splitting", "method": {"name": "r²SCAN+U (U = 1 eV on Pu)", "program": "dft", "known_error": "Its classing of a given order agreed with a second analysis for all 137 antiferromagnets in our tests, so it is as sure as the calculated order and structure."}, "notes": ["These values belong to the calculated collinear order, which may well not be the real one, and another order would have others.", "The values leave out spin–orbit coupling.", "The remaining notes are on the crystal's structure and ground state.", "The moments on plutonium are the spins alone, without the orbital moment, which opposes the spin and is usually as large or larger. The real moments on plutonium, and their order, may be quite different, or they may vanish.", "With spin–orbit coupling a gap in r²SCAN+U is usually too narrow, so it needn't be nearer the real one than the gap without.", "r²SCAN+U can choose the wrong magnetic order, or give one to a crystal that really has none."], "caution": "The crystal's structure or ground state is in some doubt; see the notes after the results.", "values": {"is_altermagnet": false, "largest_spin_moment_within_a_sphere_μB": 3.47}, "structure": {"cell": {"a": 5.003, "c": 8.261}, "sites": [["Pu", "2b", 0, 0, 0.25], ["C", "2c", "1/3", "2/3", 0.25], ["O", "2a", 0, 0, 0], ["O", "6h", 0.4811, 0.9622, 0.25]], "relaxed_in": "r²SCAN+U (U = 1 eV on Pu)", "starting_structure": "a calculated one from the Alexandria database"}, "ground_state": {"method": "r²SCAN+U", "program": "dft", "energy_above_hull_meV_per_atom": 36, "magnetic_order": "antiferromagnetic"}, "notes_on_the_results": {"notes": ["In the calculated order, spins are parallel out to 4.13 Å, and opposed in 2/3 of the Pu–Pu pairs at 5.00 Å and in 2/3 at 6.49 Å. The real crystal's pattern can be another.", "It isn't an altermagnet, since a translation takes one spin's atoms to the other's, which makes the two spins' bands the same at every k-point. None of the orders that were searched is one.", "The remaining notes are on the crystal's structure and ground state.", "An order of the f orbitals strains the crystal by up to 0.3%, which is averaged out in the structure that is given."]}}